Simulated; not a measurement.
{"formula": "Tl2PbS3", "space_group": "Immm", "property": "band gap", "method": {"name": "HSE06, without phonons or spin–orbit coupling, but for the values that name the coupling", "program": "dft", "known_error": "In our tests HSE06 closed several narrow gaps, of up to 0.3 eV, and an optical one of 0.75 eV. A zero can also be false where the real crystal has a lower symmetry."}, "notes": ["The calculation keeps the crystal's symmetry, so it could miss a gap that needs orbitals or charges to order, or atoms to pair."], "values": {"band_gap_eV": 0.0, "band_gap_with_spin_orbit_eV": 0.0}, "structure": {"cell": {"a": 4.171, "b": 5.726, "c": 12.44}, "sites": [["Tl", "4i", 0, 0, 0.3348], ["Pb", "2a", 0, 0, 0], ["S", "2d", 0.5, 0, 0.5], ["S", "4j", 0.5, 0, 0.1662]], "relaxed_in": "r²SCAN+rVV10", "starting_structure": "a calculated one from the Alexandria database"}, "ground_state": {"method": "r²SCAN+rVV10", "program": "dft", "energy_above_hull_meV_per_atom": 38, "band_gap_eV": 0.0, "band_gap_with_spin_orbit_eV": 0.0, "magnetic_order": "none"}, "notes_on_the_results": {"notes": ["When HSE06 is made self-consistent with spin–orbit coupling, there is still no gap."]}, "run_times": {"this_property": ["HSE06 single point with band energies (6 atoms, 135 k-points, bands at 9 k-points): 15 s on 16 vCPUs (Intel Xeon).", "r²SCAN+SOC single point with band energies (6 atoms, 200 k-points, with a search for the band edges over many further k-points): 10 s on 16 vCPUs (Intel Xeon).", "HSE06+SOC single point with band energies (6 atoms, 135 k-points, bands at 5 k-points): 2.2 min on 16 vCPUs (Intel Xeon).", "r²SCAN single point, 2 runs (6 atoms): 5 s (64 k-points) and 22 s (576 k-points) on 4 vCPUs (Intel Xeon).", "r²SCAN single point with band energies (6 atoms, 320 k-points, bands at 249 k-points): 11 s on 16 vCPUs (Intel Xeon).", "Together these used 47 vCPU-minutes."]}}